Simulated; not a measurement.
{"formula": "Zr3O3N2", "space_group": "Cm", "property": "point defect", "of": {"defect": "interstitial O"}, "method": {"name": "HSE06 supercell at one k-point, with the atoms held where r²SCAN left them after a search in PBEsol, and corrected for its size", "program": "VASP 6.6.1, with our DFT code for the band gap and the permittivities, and pydefect 0.10.1 for the correction"}, "notes": ["Charges from +2 to −2 were calculated, in a supercell of 80 atoms whose images lie 10.6 Å apart. There, at one mean-value k-point, away from Γ, VASP relaxed 17 defect structures with PBEsol, and then, with r²SCAN, the best at each charge that the defect held. A relaxation stops, often at its first step in the second functional, once it is predicted to gain under 4 meV more in the first or 8 meV in the second, and that gain is counted. One that runs out of steps may have up to 50 meV left. The size correction (after Kumagai and Oba) uses a static permittivity of 13 to 25 by axis.", "Only its likeliest places were calculated, so a lower one may have been missed. Only the nearest neighbours are listed, so longer bonds may be left out.", "The remaining notes are on the crystal's structure and ground state.", "The gap in r²SCAN is typically 20 to 30% too narrow, by our tests."], "caution": "Some of these results are doubtful; see the notes after them.", "values": {"host_band_gap_eV": 3.88, "stable_charges": [0, -2], "further_charges_may_be_stable": true, "transition_levels": [{"charges": "0/-2", "above_valence_band_eV": 1.7, "below_conduction_band_eV": 2.18}]}, "structure": {"cell": {"a": 10.599, "b": 4.053, "c": 10.655, "beta": 90.39}, "sites": [["Zr", "2a", 0, 0, 0], ["Zr", "2a", 0.0025, 0, 0.3707], ["Zr", "2a", 0.0473, 0, 0.6823], ["Zr", "2a", 0.665, 0, 0.1903], ["Zr", "2a", 0.7147, 0, 0.4939], ["Zr", "2a", 0.7173, 0, 0.8711], ["O", "2a", 0.5504, 0, 0.0058], ["O", "2a", 0.6104, 0, 0.6866], ["O", "2a", 0.8093, 0, 0.046], ["O", "2a", 0.8124, 0, 0.3187], ["O", "2a", 0.8975, 0, 0.8155], ["O", "2a", 0.9018, 0, 0.5503], ["N", "2a", 0.0934, 0, 0.1785], ["N", "2a", 0.1531, 0, 0.8607], ["N", "2a", 0.1578, 0, 0.516], ["N", "2a", 0.5596, 0, 0.3595]], "relaxed_in": "r²SCAN", "starting_structure": "a calculated one from the Materials Project"}, "ground_state": {"method": "r²SCAN", "program": "our DFT code", "energy_above_hull_meV_per_atom": 3, "magnetic_order": "none"}, "notes_on_the_results": {"notes": ["VASP then ran HSE06 on three of the defect's structures and on the perfect cell, with the atoms held. Those are the states that were stable in r²SCAN or might become so, and the hybrid hasn't tested any other charge. The valence-band top is the perfect cell's highest level, moved by r²SCAN's step from its k-point to the true top, and the gap of 3.9 eV is HSE06's by our DFT code.", "As the Fermi level rises through the gap, the defect's charge goes from 0 to −2. (0/−2) lies 1.70 eV above the valence-band top and 2.18 eV below the conduction-band bottom. It takes more than one electron at once (negative U), and there the charge −1 lies 1.06 eV higher. No positive state was found to be stable in the gap.", "Counting from the valence-band top, the study from r²SCAN's energies, in the same gap, has (0/−2) at 1.56 eV.", "At a charge of −2, it has 2 Zr at 2.00 Å. At a charge of 0, it has 1 N at 1.42 Å.", "At a charge of +1, r²SCAN's own state would be stable. It is left out, since this method can't put a further hole's energy on the same footing as the trapped first one's, so the defect may well turn positive.", "HSE06 often makes so wide a gap too narrow, by a few tenths of an eV or, in the widest, by over 2 eV, so levels may lie further from one edge or both than is given, and one just inside the true gap may be missed."], "on_the_method": {"known_error": "This sort of defect wasn't checked systematically, but donors' levels deeper than 0.1 eV were 0.3 eV from measured ones on average, and anion vacancies' 0.5 eV."}}, "run_times": {"this_property": ["Our DFT code, r²SCAN single point (16 atoms, 48 k-points): 8 s on 4 vCPUs (AMD EPYC).", "Our DFT code, HSE06 single point with band energies (16 atoms, 24 k-points, bands at 4 k-points): 72 s on 16 vCPUs (AMD EPYC).", "Our DFT code, r²SCAN single point with band energies (16 atoms, 98 k-points, bands at 4 k-points): 15 s on 4 vCPUs (AMD EPYC).", "Our DFT code, r²SCAN DFPT Γ-point phonons, permittivity and Born charges with their ground state (16 atoms, 48 k-points, further k-points of its own for the field's response): 48 s on 16 vCPUs (AMD EPYC).", "pydefect, finite-size charge corrections, 24 runs: 2 to 5 s each on 4 vCPUs, summing to 65 s.", "Its runs, timed or not, include those on the perfect crystal, and the semilocal search for the defect's structures."]}}